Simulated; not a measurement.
{"formula": "Mn2GaB2", "space_group": "Cmmm", "property": "orbital make-up of the electronic states", "method": {"name": "r²SCAN, with Löwdin's projections of the states", "program": "our DFT code", "known_error": "In our tests on 61 crystals, our DFT code and VASP agreed within 0.05 eV on a centre and 1 point on a share nine times in ten, but another choice of orbitals often changes a share by 10 to 60% of itself, and typically moves a centre by 0.1 eV, or by 0.3 for an early metal's d and 0.7 for a metal's p."}, "notes": ["Our DFT code projects the states on free atoms' orbitals, made orthogonal by Löwdin's method, and our own script averages over energy, so counts and shares are approximate.", "A shell's centre is the mean energy of the middle 80% of its filled states, over all its element's atoms, and its marks are the means around their 10% and 90% points. Its count includes its share of the bonds, so a formally empty shell has one too.", "Energies are from the Fermi level, and states are counted down to −12 eV, or −17 for Ga 4s, Ga 4p and B 2p. A shell may have gaps between its marks, so its centre is a mean and needn't be a level. Weight in a distant band can pull a mark far out, and the centre too.", "Densities of states are of both spins, and are converged to about 5%, except beside narrow peaks and in dips. Those at the Fermi level are averaged over about 0.1 eV, so beside a steep edge they take in its tail.", "The rest of the states lies in shells that aren't named, such as most elements' outer s, or in no orbital, as between the atoms. Most metals' empty p shells aren't projected on, so their neighbours' counts and shares take in part of that weight.", "The remaining notes are on the crystal's structure and ground state.", "r²SCAN can give a metal moments that are too large, or that the real one lacks, and can choose the wrong order."], "structure": {"cell": {"a": 2.983, "b": 10.921, "c": 3.054}, "sites": [["Mn", "4i", 0, 0.1422, 0], ["Ga", "2c", 0.5, 0, 0.5], ["B", "4j", 0, 0.2906, 0.5]], "relaxed_in": "r²SCAN", "starting_structure": "a calculated one from the Open Quantum Materials Database"}, "values": {"filled_shells": {"Mn 3d": {"electrons_per_atom": 5.8, "centre_eV": -2.71, "lower_mark_eV": -5.5, "upper_mark_eV": -0.8}, "Ga 4s": {"electrons_per_atom": 1.0, "centre_eV": -8.1, "lower_mark_eV": -11.1, "upper_mark_eV": -3.7}, "Ga 4p": {"electrons_per_atom": 2.3, "centre_eV": -4.51, "lower_mark_eV": -9.7, "upper_mark_eV": -1.1}, "B 2p": {"electrons_per_atom": 2.7, "centre_eV": -5.44, "lower_mark_eV": -10.1, "upper_mark_eV": -1.6}}, "states_at_the_fermi_level_per_eV_per_atom": 0.29, "mean_states_per_eV_per_atom_in_ranges_from_the_fermi_level": {"−1.5 to 0 eV": 0.53, "−0.3 to 0 eV": 0.31, "0 to 0.3 eV": 0.28, "0 to 1.5 eV": 0.33}, "shares_at_the_fermi_level_percent": {"Mn 3d": 69, "B 2p": 14, "Ga 4p": 11, "Ga 4s": 1, "the rest": 5}, "states_at_the_fermi_level_per_eV_per_atom_of_its_element": {"Mn 3d": 0.51, "Ga 4s": 0.015, "Ga 4p": 0.16, "B 2p": 0.1}}, "ground_state": {"method": "r²SCAN", "program": "our DFT code", "energy_above_hull_meV_per_atom": 89, "magnetic_order": "antiferromagnetic"}, "notes_on_the_results": {"notes": ["Within 1.5 eV of the Fermi level the density of states, per eV and atom and averaged over about 0.1 eV, is highest (0.85) at −1.35 eV. It stays above half of that from −2.03 to −1.02 eV, which reaches beyond those 1.5 eV. Within 1.5 eV of the Fermi level it is lowest (0.22) at +0.65 eV."]}, "run_times": {"this_property": ["Our DFT code, r²SCAN single point with density of states (10 atoms, 864 k-points, 5,819-point k-mesh for the density of states, spin-polarised): 1.8 min on 16 vCPUs (AMD EPYC)."]}}